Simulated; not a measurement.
{"formula": "CuAsTe3", "space_group": "Cmc2_1", "property": "spin–orbit splittings at the band edges", "method": {"name": "r²SCAN with spin–orbit coupling", "program": "dft", "known_error": "In our tests on 11 semiconductors with no atom heavier than tellurium, r²SCAN's split-off energies were typically 5% under the measured ones (in Carrier and Wei, arXiv:cond-mat/0403409), while its gaps are usually too narrow, and its spin splittings have had only one test against measurement (Sakano et al., arXiv:1205.3005)."}, "notes": ["The bands, and so the gap, were made self-consistent with spin–orbit coupling, with no atom moved.", "The remaining notes are on the crystal's structure and ground state.", "r²SCAN+rVV10 puts Cu's and Ag's filled d levels too high, so such a compound's gap is typically 0.6 to 1.1 eV too narrow, and can close."], "values": {"r²SCAN_gap_without_the_coupling_eV": 0.1, "r²SCAN_gap_with_the_coupling_eV": 0.0}, "structure": {"cell": {"a": 4.219, "b": 18.825, "c": 7.006}, "sites": [["Cu", "4a", 0, 0.0549, 0], ["As", "4a", 0, 0.3378, 0.0384], ["Te", "4a", 0, 0.0695, 0.6388], ["Te", "4a", 0, 0.2683, 0.4022], ["Te", "4a", 0, 0.3881, 0.6333]], "relaxed_in": "r²SCAN+rVV10", "starting_structure": "a calculated one from the Alexandria database"}, "ground_state": {"method": "r²SCAN+rVV10", "program": "dft", "energy_above_hull_meV_per_atom": 56, "magnetic_order": "none"}, "notes_on_the_results": {"notes": ["With the coupling any gap is under 0.05 eV in this functional, so there are no band edges to tell of.", "HSE06 with the coupling keeps a gap, of 0.07 eV."]}, "run_times": {"this_property": ["r²SCAN single point, 2 runs (10 atoms): 11 s (36 k-points) and 31 s (162 k-points) on 4 vCPUs (AMD EPYC).", "r²SCAN single point with band energies (10 atoms, 135 k-points, bands at 119 k-points): 26 s on 16 vCPUs (AMD EPYC).", "r²SCAN single point with band energies, 3 runs (10 atoms, 135 k-points): from 18 s (bands at 5 k-points) to 34 s (bands at 17 k-points) on 4 vCPUs (AMD EPYC), summing to 77 s.", "r²SCAN+SOC single point with band energies (10 atoms, 60 k-points, with a search for the band edges over many further k-points): 55 s on 16 vCPUs (AMD EPYC).", "Together these used 30 vCPU-minutes."]}}